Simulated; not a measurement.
{"title": "On β-ZrF₄(100) with one added ZrF₄ unit, one Zr atom takes 2 acac in exchange for the surface's halide", "sort": "ligand exchange", "process": "A model of a step in thermal atomic layer etching. Materials and reagents are varied systematically, so this pair needn't be a known or workable etch.", "surface": "β-ZrF₄(100) with one added ZrF₄ unit. The reacting atom is the added Zr. As prepared it has 6 F as neighbours, of which 2 F are terminal. But the starting surface here is a rebuilt form that a search found, 0.06 eV below the prepared one in r²SCAN+rVV10, in which the Zr atom has 6 F as neighbours.", "notation": "Each energy is that of its equation's right side less the left, so it's negative where energy is released. What isn't in square brackets is a gas. acac is acetylacetonate.", "series": [{"series": "On fluorides and fluorinated surfaces, a metal atom takes 2 acac in exchange for the surface's halide", "what_changes": "the surface", "here": "β-ZrF₄(100) with one added ZrF₄ unit"}, {"series": "On surfaces of ZrF₄, a metal atom takes 2 acac in exchange for the surface's halide", "what_changes": "the face or the site", "here": "β-ZrF₄(100) with one added ZrF₄ unit"}, {"series": "On β-ZrF₄(100) with one added ZrF₄ unit, one Zr atom takes 2 of an anionic ligand in exchange for the surface's halide", "what_changes": "the ligand", "here": "acac"}, {"series": "On β-ZrF₄(100) with one added ZrF₄ unit, one Zr atom takes one acac after another", "what_changes": "their number", "here": 2}], "method": {"slab": "The slab was cut from the crystal, at r²SCAN+rVV10's lattice, as a stoichiometric and nonpolar one whose ending the learned potential PET-MAD chose. Both its sides were relaxed in r²SCAN+rVV10 before its lowest atoms were held. One formula unit was then put on top, in the lowest place that the potential found, as a model of a rough surface. A search with that potential then led to a lower form of its top, which DFT confirmed and relaxed. For this record DFT relaxed all but the 54 held atoms of the slab's 165 (Zr₃₃F₁₃₂), in a periodic cell of 12.59 by 12.59 Å at 75° (1.54 nm²) that is 35 Å high.", "dft": "Plane-wave PAW DFT in our DFT code, with a cutoff of 570 eV (around which the plane waves fade out), the Γ point alone, Gaussian smearing of 0.02 eV and a dipole correction. Each gas is one molecule in a box, at the same cutoff. Structures were converged on r²SCAN+rVV10's own forces, to 0.03 eV/Å unless a doubt says otherwise, by our optimiser, in which a learned potential only chooses the next point. Each energy is then a single point with a search for lower electronic states, magnetic ones included. The values in HSE06-D3(BJ), rev-vdW-DF2, RPBE and ωB97M-V are such single points on r²SCAN+rVV10's structures, and not those methods' own minima or saddles. RPBE has no dispersion term, so can put a state that dispersion binds, as it does a large adsorbed molecule, far too high.", "search": "Each changed surface was searched with the potential PET-MAD-S 1.6, learned from r²SCAN without spin, with D3(BJ) added, in 144 to 480 relaxations from random starts, short hot dynamics, ligands placed anew and hops of anions. Only forms in which every ligand is whole and bonded to the reacting atom, and no other metal atom has moved by over 1.6 Å, were counted. Those counts include a deeper search, from new starts and with more moves of anions, for the surface with 2 acac on its Zr atom and 2 F fewer and the surface without its Zr atom and 4 F. The vacancy was also searched without the limit on moves, which gained 0.1 eV at most. More starts were then made from these states' forms and their relatives' (with other ligands, or more or fewer, on this slab or a like one), and most were first relaxed and ranked with a second learned potential. Such a start led DFT to the given form of [the starting surface] and [the surface with 1 acac on its Zr atom and 1 F fewer]. This record's counts and times leave out that ranking, and the starts that weren't kept. Molecules' shapes and spins were searched with the learned potential OrbMol-v2. DFT relaxed the lowest one or few of each, and its own lowest is given. A lower form may exist.", "crystal": "The bulk crystal is ZrF₄ in the space group C2/c, relaxed in r²SCAN+rVV10, with a 3×3×4 mesh of k-points."}, "known_errors": ["This sort missed our check against the temperatures at which chlorosilanes and TiCl₄ begin to etch fluoride powders, which tests only an order. Over 17 cases, the energy of an atom's whole removal from one flat face in r²SCAN+rVV10 put 28 of 38 like pairs (74%) in the measured order, where the mark was 75% and chance gives 50%. Those cases rest on seven slabs, and no other ligand or sort of surface was tested.", "A search with twice the effort and another seed led DFT to a form of one of the changed surfaces over 0.1 eV lower in 11 of 46 repeated cases (by up to 1.33 eV). Those repeats were made without any deeper search. On halides, slabs with 1.5 to 2.1 times the atoms changed 12 cases' energies by 0.076 eV on average (2.1% of their mean size), and by at most 0.22. VASP, on the same structures and where it found the same total moments, changed 26 cases' energies by 0.035 eV on average (1.3% of their mean size), and by at most 0.18. A finer k-mesh changed 24 cases' energies by 0.007 eV on average (0.2% of their mean size), and by at most 0.08.", "With two or more ligands on the atom, one search alone can miss a far lower form. ", "Molecules and crystals passed our check of the changes between like cases, against measured or tabulated enthalpies, which include the vibrations that these energies lack. r²SCAN+rVV10's mean errors, with their shares of the enthalpies' mean size, were 0.17 eV (5%) for 19 sublimations of halides, 0.10 eV (9%) for 13 gaseous dimers and adducts, 0.31 eV (33%) for 9 gas reactions that each exchange two to four F for Cl (half of it from InF₃ alone) and 0.33 eV (35%) for 4 reactions that form gaseous acetylacetonates. In the first two groups its values mostly lie above the enthalpies. On r²SCAN+rVV10's structures the four shares were 4, 8, 50 and 52% in HSE06-D3(BJ); 11, 10, 39 and 46% in rev-vdW-DF2; 43, 42, 41 and 53% in RPBE; 4, 5, 35 and 24% in ωB97M-V.", "Energies are electronic ones, extrapolated to no smearing, with no zero-point, thermal or entropy terms and no spin–orbit coupling. They hold for this slab and coverage, and the slab's size wasn't varied for this case.", "These are differences between minima. No barrier was calculated, nor any decomposition of the ligands, and each gas is the one written molecule, though some would condense or form larger ones."], "values": [{"quantity": "energy to take up the last ligand from its acid", "definition": "[the surface with 1 acac on its Zr atom and 1 F fewer] + Hacac → [the surface with 2 acac on its Zr atom and 2 F fewer] + HF", "eV": {"r²SCAN+rVV10": -0.47, "HSE06-D3(BJ)": -0.43, "rev-vdW-DF2": -0.26, "RPBE": 0.65, "ωB97M-V": -0.59}, "agreement": "The 4 methods with dispersion agree on the sign, and span 0.33 eV, or 70% of r²SCAN+rVV10's value. RPBE, without dispersion, has the opposite sign to r²SCAN+rVV10."}, {"quantity": "energy for the atom to leave with its ligands", "definition": "[the surface with 2 acac on its Zr atom and 2 F fewer] → [the surface without its Zr atom and 4 F] + ZrF₂(acac)₂", "eV": {"r²SCAN+rVV10": 2.97, "HSE06-D3(BJ)": 2.72, "rev-vdW-DF2": 2.27, "RPBE": 0.11, "ωB97M-V": 3.0}, "agreement": "The 4 methods with dispersion agree on the sign, and span 0.73 eV, or 25% of r²SCAN+rVV10's value. RPBE, without dispersion, has the same sign as r²SCAN+rVV10."}, {"quantity": "energy for the atom to leave as its plain halide", "definition": "[the starting surface] → [the surface without its Zr atom and 4 F] + ZrF₄", "eV": {"r²SCAN+rVV10": 2.1, "HSE06-D3(BJ)": 1.54, "rev-vdW-DF2": 1.21, "RPBE": -0.87, "ωB97M-V": 2.12}, "agreement": "The 4 methods with dispersion agree on the sign, and span 0.91 eV, or 43% of r²SCAN+rVV10's value. RPBE, without dispersion, has the opposite sign to r²SCAN+rVV10."}, {"quantity": "energy of the whole removal from this site", "definition": "[the starting surface] + 2 Hacac → [the surface without its Zr atom and 4 F] + ZrF₂(acac)₂ + 2 HF", "eV": {"r²SCAN+rVV10": 1.67, "HSE06-D3(BJ)": 1.11, "rev-vdW-DF2": 0.97, "RPBE": -0.56, "ωB97M-V": 1.52}, "agreement": "The 4 methods with dispersion agree on the sign, and span 0.70 eV, or 42% of r²SCAN+rVV10's value. RPBE, without dispersion, has the opposite sign to r²SCAN+rVV10."}, {"quantity": "energy of the whole removal from the bulk crystal", "definition": "[one Zr atom's share of the bulk crystal] + 2 Hacac → ZrF₂(acac)₂ + 2 HF", "eV": {"r²SCAN+rVV10": 2.16, "HSE06-D3(BJ)": 1.86, "rev-vdW-DF2": 1.65, "RPBE": 0.68, "ωB97M-V": 2.02}, "agreement": "The 4 methods with dispersion agree on the sign, and span 0.51 eV, or 24% of r²SCAN+rVV10's value. RPBE, without dispersion, has the same sign as r²SCAN+rVV10."}, {"quantity": "energy to take up the last ligand from another reagent", "definition": "[the surface with 1 acac on its Zr atom and 1 F fewer] + Sn(acac)₂ → [the surface with 2 acac on its Zr atom and 2 F fewer] + SnF(acac)", "eV": {"r²SCAN+rVV10": -0.7, "HSE06-D3(BJ)": -0.66, "rev-vdW-DF2": -0.52, "RPBE": 0.08, "ωB97M-V": -0.74}, "agreement": "The 4 methods with dispersion agree on the sign, and span 0.22 eV, or 31% of r²SCAN+rVV10's value. RPBE, without dispersion, has the opposite sign to r²SCAN+rVV10."}, {"quantity": "energy of the whole removal from this site by that reagent", "definition": "[the starting surface] + 2 Sn(acac)₂ → [the surface without its Zr atom and 4 F] + ZrF₂(acac)₂ + 2 SnF(acac)", "eV": {"r²SCAN+rVV10": 1.21, "HSE06-D3(BJ)": 0.66, "rev-vdW-DF2": 0.45, "RPBE": -1.7, "ωB97M-V": 1.22}, "agreement": "The 4 methods with dispersion agree on the sign, and span 0.77 eV, or 64% of r²SCAN+rVV10's value. RPBE, without dispersion, has the opposite sign to r²SCAN+rVV10."}], "notes": ["HSE06-D3(BJ), rev-vdW-DF2 and above all RPBE put the prepared surface below the rebuilt one, which shifts their values wherever only one side is rebuilt.", "With 2 acac, 1 of the surface's own F has gone to a new site, and that state's energy includes this, on which the methods can differ much."], "states": {"about": "All of these are r²SCAN+rVV10's, unless a key names another method. An atom's number is its place in the cell, and a bonded neighbour is any atom within about 1.3 times the sum of the covalent radii. A slab's gap and edges are those of the whole thin slab at its k-points, surface states and underside included, so they aren't the material's own. Where a molecule has no bound empty level, its LUMO is a state of its box. The dipole is the whole cell's, and is positive where its positive end is on top. Numbers differ from state to state. Positions are those of the reacting atom, its ligands and their bonded neighbours, or of the atoms around a vacancy, with the vacuum along +z.", "each": [{"state": "the starting surface", "formula": "Zr₃₃F₁₃₂", "other_starts_relaxed_by_dft_lie_higher_by_eV": [0.06], "bonded_neighbours_Å": {"Zr161": "F164 1.88, F146 2.00, F165 2.04, F162 2.07, F141 2.07, F163 2.08"}, "bonds_that_tie_it_to_the_surface_Å": {"Zr161": [2.0, 2.04, 2.07, 2.07, 2.08]}, "bader_charges_e": {"Zr161": 2.88}, "gap_eV": {"r²SCAN+rVV10": 5.35, "HSE06-D3(BJ)": 6.89}, "band_edges_from_the_vacuum_eV": {"r²SCAN+rVV10": {"highest_filled": -10.2, "lowest_empty": -4.84}, "HSE06-D3(BJ)": {"highest_filled": -11.37, "lowest_empty": -4.48}}, "dipole_e_Å": 0.36, "positions_Å": "F141 9.02 8.54 17.37; F146 10.94 7.50 18.76; Zr161 9.47 8.69 19.39; F162 7.69 9.72 19.18; F163 10.50 10.39 18.79; F164 9.75 8.88 21.24; F165 8.31 7.00 19.41"}, {"state": "the surface with 1 acac on its Zr atom and 1 F fewer", "formula": "Zr₃₃C₅H₇O₂F₁₃₁", "other_starts_relaxed_by_dft_lie_higher_by_eV": [0.05, 0.15, 0.19, 0.27], "bonded_neighbours_Å": {"Zr161": "F162 1.89, F164 2.09, F141 2.13, F142 2.17, O165 2.02, O171 2.04"}, "bonds_that_tie_it_to_the_surface_Å": {"Zr161": [2.09, 2.13, 2.17]}, "ligands'_bonds_to_metal_atoms_Å": ["acac: O165–Zr161 2.02, O171–Zr161 2.04"], "rise_from_its_starting_place_Å": 1.16, "bader_charges_e": {"Zr161": 2.8, "O165": -1.23, "O171": -1.23, "sum over the ligands": -0.48}, "gap_eV": {"r²SCAN+rVV10": 3.14, "HSE06-D3(BJ)": 4.0}, "dipole_e_Å": 1.04}, {"state": "the surface with 2 acac on its Zr atom and 2 F fewer", "formula": "Zr₃₃C₁₀H₁₄O₄F₁₃₀", "other_starts_relaxed_by_dft_lie_higher_by_eV": [0.07, 0.18, 0.18, 0.23], "bonded_neighbours_Å": {"Zr160": "O184 2.07, O170 2.08, O164 2.09, O178 2.13, F146 2.07, F162 2.13, F141 2.26"}, "bonds_that_tie_it_to_the_surface_Å": {"Zr160": [2.07, 2.13, 2.26]}, "ligands'_bonds_to_metal_atoms_Å": ["acac: O164–Zr160 2.09, O170–Zr160 2.08", "acac: O178–Zr160 2.13, O184–Zr160 2.07"], "rise_from_its_starting_place_Å": 0.76, "bader_charges_e": {"Zr160": 2.79, "O164": -1.23, "O170": -1.22, "O178": -1.23, "O184": -1.23, "sum over the ligands": -1.12}, "gap_eV": {"r²SCAN+rVV10": 2.75, "HSE06-D3(BJ)": 3.6}, "band_edges_from_the_vacuum_eV": {"r²SCAN+rVV10": {"highest_filled": -6.08, "lowest_empty": -3.33}, "HSE06-D3(BJ)": {"highest_filled": -6.56, "lowest_empty": -2.97}}, "dipole_e_Å": 1.65, "positions_Å": "F141 7.51 9.83 19.11; F146 10.00 9.78 18.50; Zr160 9.23 8.80 20.15; F162 8.64 7.39 18.67; O164 9.83 7.00 21.02; C165 10.80 6.60 21.76; C166 10.69 5.19 22.25; C167 11.88 7.40 22.09; C168 12.02 8.70 21.60; C169 13.25 9.50 21.85; O170 11.12 9.26 20.88; H171 10.76 4.52 21.39; H172 9.70 5.04 22.69; H173 11.47 4.95 22.96; H174 12.68 6.99 22.70; H175 13.84 9.08 22.66; H176 12.98 10.53 22.05; H177 13.85 9.51 20.94; O178 7.46 8.09 21.11; C179 6.48 8.69 21.65; C180 5.28 7.85 21.95; C181 6.51 10.06 22.00; C182 7.64 10.84 21.85; C183 7.65 12.28 22.22; O184 8.76 10.39 21.38; H185 5.52 7.19 22.79; H186 5.06 7.22 21.09; H187 4.41 8.45 22.21; H188 5.63 10.50 22.42; H189 8.53 12.50 22.84; H190 6.74 12.58 22.74; H191 7.75 12.87 21.31"}, {"state": "Hacac", "formula": "C₅H₈O₂", "bonded_neighbours_Å": {"H1": "O8 1.03"}, "bader_charges_e": {"H1": 0.65, "O8": -1.2}}, {"state": "HF", "formula": "HF", "bonded_neighbours_Å": {"H1": "F2 0.92"}, "bader_charges_e": {"H1": 0.72, "F2": -0.72}}, {"state": "the surface without its Zr atom and 4 F", "formula": "Zr₃₂F₁₂₈", "other_starts_relaxed_by_dft_lie_higher_by_eV": [0.28], "bonded_neighbours_Å": {"F141": "Zr21 1.88", "F160": "Zr23 1.87", "Zr21": "F141 1.88, F142 1.91, F114 2.12, F111 2.14, F127 2.17, F110 2.21, F128 2.25", "Zr30": "F147 1.87, F128 2.02, F117 2.04, F134 2.04, F139 2.05, F109 2.12", "Zr26": "F148 1.87, F118 2.07, F122 2.08, F120 2.08, F125 2.10, F126 2.15, F121 2.20", "Zr22": "8 F at 2.07 to 2.14"}, "gap_eV": {"r²SCAN+rVV10": 5.56, "HSE06-D3(BJ)": 7.06}, "dipole_e_Å": 0.02, "positions_Å": "Zr21 5.99 9.62 17.95; Zr22 8.85 8.41 15.14; Zr26 12.36 7.21 17.04; Zr30 7.30 5.73 17.91; F141 6.92 10.15 19.50; F160 11.33 11.30 18.92"}, {"state": "ZrF₂(acac)₂", "formula": "ZrC₁₀H₁₄O₄F₂", "bonded_neighbours_Å": {"Zr1": "F2 1.92, F3 1.92, O4 2.10, O18 2.10, O10 2.19, O24 2.19"}, "bader_charges_e": {"Zr1": 2.78, "F2": -0.71, "F3": -0.71, "O4": -1.25, "O10": -1.25, "O18": -1.25, "O24": -1.25}, "homo_lumo_gap_eV": {"r²SCAN+rVV10": 3.64, "HSE06-D3(BJ)": 4.45}, "positions_Å": "Zr1 11.36 11.37 10.35; F2 12.12 11.00 12.08; F3 12.26 13.01 9.88; O4 12.61 10.22 9.12; C5 12.54 9.08 8.53; C6 13.65 8.77 7.59; C7 11.51 8.16 8.75; C8 10.48 8.37 9.69; C9 9.47 7.29 9.93; O10 10.36 9.43 10.37; H11 14.60 8.82 8.13; H12 13.69 9.54 6.82; H13 13.55 7.79 7.13; H14 11.54 7.22 8.22; H15 9.51 7.01 10.98; H16 9.63 6.42 9.31; H17 8.47 7.70 9.75; O18 9.58 12.13 11.18; C19 8.37 12.30 10.79; C20 7.41 12.72 11.84; C21 7.96 12.11 9.47; C22 8.84 11.79 8.42; C23 8.33 11.71 7.02; O24 10.08 11.57 8.59; H25 6.40 12.85 11.46; H26 7.75 13.66 12.29; H27 7.40 11.98 12.64; H28 6.92 12.28 9.23; H29 8.57 10.72 6.61; H30 8.87 12.43 6.40; H31 7.26 11.89 6.95"}, {"state": "ZrF₄", "formula": "ZrF₄", "bonded_neighbours_Å": {"Zr1": "F5 1.90, F3 1.90, F2 1.90, F4 1.90"}, "bader_charges_e": {"Zr1": 2.75, "F5": -0.69}}, {"state": "Sn(acac)₂", "formula": "SnC₁₀H₁₄O₄", "bonded_neighbours_Å": {"Sn1": "O8 2.15, O22 2.15, O2 2.26, O16 2.26"}, "bader_charges_e": {"Sn1": 1.45, "O22": -1.25}}, {"state": "SnF(acac)", "formula": "SnC₅H₇O₂F", "bonded_neighbours_Å": {"Sn1": "F2 1.96, O9 2.13, O3 2.13"}, "bader_charges_e": {"Sn1": 1.44, "F2": -0.76, "O9": -1.25}}]}, "run_times": ["r²SCAN+rVV10 relaxation in our DFT code, with the learned potential PET-MAD choosing the steps, 16 runs (160 to 191 atoms): 61 to 301 s each on 16 vCPUs (AMD EPYC, AMD EPYC 9755, Intel Xeon, Intel Xeon 6975P-C).", "r²SCAN+rVV10 single point in our DFT code, with a search for lower electronic states, 16 runs (160 to 191 atoms): 142 to 443 s each on 16 vCPUs (AMD EPYC, AMD EPYC 9755, Intel Xeon).", "search for low forms with the learned potential PET-MAD and D3(BJ), 7 runs (160 to 191 atoms): 2,609 to 7,512 s each on 16 vCPUs (AMD EPYC, Intel Xeon).", "search for low forms with the learned potential PET-MAD and D3(BJ) (165 atoms): 3,458 s on 32 vCPUs (AMD EPYC).", "rev-vdW-DF2 single point in our DFT code, with a search for lower electronic states, 5 runs (160 to 191 atoms): 96 to 188 s each on 16 vCPUs (AMD EPYC, AMD EPYC 9755).", "RPBE single point in our DFT code, with a search for lower electronic states, 5 runs (160 to 191 atoms): 77 to 174 s each on 16 vCPUs (AMD EPYC, AMD EPYC 9755).", "HSE06-D3(BJ) single point in our DFT code, with a search for lower electronic states, 2 runs (165 to 178 atoms): 23 to 27 s each on one H100.", "ωB97M-V single point in our DFT code, with a search for lower electronic states, 2 runs (165 to 178 atoms): 79 to 89 s each on one H100.", "HSE06-D3(BJ) single point in our DFT code, with a search for lower electronic states, 3 runs (160 to 191 atoms): 21 to 23 s each on one H200.", "ωB97M-V single point in our DFT code, with a search for lower electronic states, 3 runs (160 to 191 atoms): 59 to 69 s each on one H200.", "search for a molecule's low forms with the learned potential OrbMol-v2, 6 runs (2 to 31 atoms): 13 to 932 s each on 8 vCPUs (AMD EPYC, Intel Xeon).", "r²SCAN+rVV10 relaxation of a molecule in our DFT code, with the learned potential OrbMol-v2 choosing the steps, 6 runs (2 to 31 atoms): 12 to 823 s each on 16 vCPUs (AMD EPYC).", "r²SCAN+rVV10 single point of a molecule in our DFT code, with a search for lower electronic states, 4 runs (2 to 16 atoms): 32 to 53 s each on 8 vCPUs (AMD EPYC).", "rev-vdW-DF2 single point of a molecule in our DFT code, with a search for lower electronic states, 4 runs (2 to 16 atoms): 18 to 34 s each on 8 vCPUs (AMD EPYC).", "RPBE single point of a molecule in our DFT code, with a search for lower electronic states, 4 runs (2 to 16 atoms): 9 to 20 s each on 8 vCPUs (AMD EPYC).", "HSE06-D3(BJ) single point of a molecule in our DFT code, with a search for lower electronic states, 5 runs (5 to 31 atoms): 12 to 19 s each on one H200.", "ωB97M-V single point of a molecule in our DFT code, with a search for lower electronic states, 5 runs (5 to 31 atoms): 14 to 33 s each on one H200.", "HSE06-D3(BJ) single point of a molecule in our DFT code, with a search for lower electronic states (2 atoms): 19 s on 8 vCPUs (AMD EPYC).", "ωB97M-V single point of a molecule in our DFT code, with a search for lower electronic states (2 atoms): 66 s on 8 vCPUs (AMD EPYC).", "r²SCAN+rVV10 single point of a molecule in our DFT code, with a search for lower electronic states, 2 runs (29 to 31 atoms): 47 to 67 s each on 16 vCPUs (AMD EPYC).", "rev-vdW-DF2 single point of a molecule in our DFT code, with a search for lower electronic states, 2 runs (29 to 31 atoms): 32 to 38 s each on 16 vCPUs (AMD EPYC).", "RPBE single point of a molecule in our DFT code, with a search for lower electronic states, 2 runs (29 to 31 atoms): 17 to 25 s each on 16 vCPUs (AMD EPYC).", "r²SCAN+rVV10 single point of the bulk crystal in our DFT code, with a search for lower electronic states (30 atoms): 18 s on 16 vCPUs (AMD EPYC).", "rev-vdW-DF2 single point of the bulk crystal in our DFT code, with a search for lower electronic states (30 atoms): 11 s on 16 vCPUs (AMD EPYC).", "RPBE single point of the bulk crystal in our DFT code, with a search for lower electronic states (30 atoms): 10 s on 16 vCPUs (AMD EPYC).", "HSE06-D3(BJ) single point of the bulk crystal in our DFT code, with a search for lower electronic states (30 atoms): 23 s on one H200.", "ωB97M-V single point of the bulk crystal in our DFT code, with a search for lower electronic states (30 atoms): 36 s on one H200."]}